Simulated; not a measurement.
{"formula": "BiInTe", "space_group": "Pnma", "property": "infrared spectrum", "method": {"name": "r²SCAN+rVV10, from the harmonic vibrations at Γ and the Born charges, with the response to a field in r²SCAN", "program": "dft", "known_error": "In our tests of r²SCAN on 200 measured infrared and Raman lines of 41 crystals, half of the frequencies were within 1.6% and nine in ten within 7%, soft ones worst, but no intensity was compared with a measurement."}, "notes": ["By symmetry, the optical modes are 6Ag + 3B1g + 6B2g + 3B3g, seen in Raman spectra alone; 5B1u + 2B2u + 5B3u, seen in infrared spectra alone; and 3Au, seen in neither.", "The lines are at their harmonic, transverse frequencies. Stability away from Γ wasn't calculated. Intensities are areas, averaged over directions and for a mole of the formula as it's written. A relative one has the largest as 100, and is null where symmetry forbids the line. Brackets give the direction of the field that is absorbed. Only the main shares of the kinetic energy are given. A line with no motion named may still stretch bonds.", "The remaining notes are on the crystal's structure and ground state.", "The ground state's two gaps alone don't show whether spin–orbit coupling has inverted the bands.", "Without spin–orbit coupling, the gap in r²SCAN+rVV10 of a compound of Pb, Bi or Po can be far wider than the real one, as it is in PbTe and Bi₂Te₃.", "With spin–orbit coupling a gap in r²SCAN+rVV10 is usually too narrow, unless the bands are inverted, so it needn't be nearer the real one than the gap without."], "caution": "Some of these results are doubtful; see the notes after them.", "structure": {"cell": {"a": 17.417, "b": 4.414, "c": 5.393}, "sites": [["Bi", "4c", 0.0322, 0.25, 0.1655], ["In", "4c", 0.1699, 0.25, 0.8651], ["Te", "4c", 0.3261, 0.25, 0.0216]], "relaxed_in": "r²SCAN+rVV10", "starting_structure": "a calculated one from the Open Quantum Materials Database"}, "values": {"infrared_active_lines": 12, "strongest_line_cm-1": 131, "its_intensity_km_per_mol": 140, "total_intensity_km_per_mol": 414, "highest_polar_longitudinal_frequency_cm-1": 177, "lines": [{"frequency_cm-1": 25, "symmetry": "Au", "relative_intensity": null, "raman_active": false, "kinetic_energy": "Bi 89%"}, {"frequency_cm-1": 27, "symmetry": "Ag", "relative_intensity": null, "raman_active": true, "kinetic_energy": "In 43%, Te 42%, Bi 15%"}, {"frequency_cm-1": 30, "symmetry": "B3u (∥ a)", "relative_intensity": 0, "raman_active": false, "kinetic_energy": "Bi 87%"}, {"frequency_cm-1": 31, "symmetry": "B3g", "relative_intensity": null, "raman_active": true, "kinetic_energy": "In 50%, Te 50%"}, {"frequency_cm-1": 39, "symmetry": "B2u (∥ b)", "relative_intensity": 0, "raman_active": false, "kinetic_energy": "Bi 54%, In 24%, Te 22%"}, {"frequency_cm-1": 40, "symmetry": "B1u (∥ c)", "relative_intensity": 0, "raman_active": false, "kinetic_energy": "Bi 80%"}, {"frequency_cm-1": 48, "symmetry": "B2g", "relative_intensity": null, "raman_active": true, "kinetic_energy": "Te 44%, In 32%, Bi 24%"}, {"frequency_cm-1": 49, "symmetry": "B1g", "relative_intensity": null, "raman_active": true, "kinetic_energy": "In 60%, Te 40%"}, {"frequency_cm-1": 49, "symmetry": "Au", "relative_intensity": null, "raman_active": false, "kinetic_energy": "In 54%, Te 35%"}, {"frequency_cm-1": 51, "symmetry": "B1u (∥ c)", "relative_intensity": 0, "raman_active": false, "kinetic_energy": "In 43%, Bi 31%, Te 26%"}, {"frequency_cm-1": 56, "symmetry": "B2g", "relative_intensity": null, "raman_active": true, "kinetic_energy": "Te 39%, In 38%, Bi 23%"}, {"frequency_cm-1": 60, "symmetry": "B3u (∥ a)", "relative_intensity": 6, "raman_active": false, "kinetic_energy": "Te 46%, In 31%, Bi 23%"}, {"frequency_cm-1": 65, "symmetry": "Ag", "relative_intensity": null, "raman_active": true, "kinetic_energy": "In 43%, Te 32%, Bi 24%"}, {"frequency_cm-1": 88, "symmetry": "B1u (∥ c)", "relative_intensity": 7, "raman_active": false, "kinetic_energy": "Te 68%, Bi 28%"}, {"frequency_cm-1": 91, "symmetry": "Ag", "relative_intensity": null, "raman_active": true, "kinetic_energy": "Te 57%, Bi 42%"}, {"frequency_cm-1": 105, "symmetry": "B3u (∥ a)", "relative_intensity": 11, "raman_active": false, "kinetic_energy": "Te 61%, Bi 32%"}, {"frequency_cm-1": 107, "symmetry": "B3g", "relative_intensity": null, "raman_active": true, "kinetic_energy": "Bi 99%"}, {"frequency_cm-1": 107, "symmetry": "B1g", "relative_intensity": null, "raman_active": true, "kinetic_energy": "Bi 99%"}, {"frequency_cm-1": 109, "symmetry": "B2g", "relative_intensity": null, "raman_active": true, "kinetic_energy": "Bi 49%, Te 48%"}, {"frequency_cm-1": 124, "symmetry": "Ag", "relative_intensity": null, "raman_active": true, "kinetic_energy": "Bi 97%"}, {"frequency_cm-1": 126, "symmetry": "B2g", "relative_intensity": null, "raman_active": true, "kinetic_energy": "Bi 89%"}, {"frequency_cm-1": 131, "symmetry": "B2u (∥ b)", "relative_intensity": 100, "raman_active": false, "kinetic_energy": "In 50%, Te 50%", "motion": "stretches In–Te"}, {"frequency_cm-1": 132, "symmetry": "B3g", "relative_intensity": null, "raman_active": true, "kinetic_energy": "Te 50%, In 49%", "motion": "stretches In–Te"}, {"frequency_cm-1": 137, "symmetry": "Au", "relative_intensity": null, "raman_active": false, "kinetic_energy": "Te 60%, In 40%", "motion": "stretches In–Te"}, {"frequency_cm-1": 138, "symmetry": "B1g", "relative_intensity": null, "raman_active": true, "kinetic_energy": "Te 60%, In 39%", "motion": "stretches In–Te"}, {"frequency_cm-1": 143, "symmetry": "B1u (∥ c)", "relative_intensity": 63, "raman_active": false, "kinetic_energy": "Te 54%, In 45%", "motion": "stretches In–Te"}, {"frequency_cm-1": 144, "symmetry": "Ag", "relative_intensity": null, "raman_active": true, "kinetic_energy": "Te 54%, In 44%", "motion": "stretches In–Te"}, {"frequency_cm-1": 146, "symmetry": "B3u (∥ a)", "relative_intensity": 24, "raman_active": false, "kinetic_energy": "In 61%, Te 39%", "motion": "stretches In–Te"}, {"frequency_cm-1": 151, "symmetry": "B2g", "relative_intensity": null, "raman_active": true, "kinetic_energy": "In 60%, Te 34%", "motion": "stretches In–Te"}, {"frequency_cm-1": 164, "symmetry": "B1u (∥ c)", "relative_intensity": 0, "raman_active": false, "kinetic_energy": "In 72%", "motion": "stretches In–Bi and In–Te"}, {"frequency_cm-1": 166, "symmetry": "B3u (∥ a)", "relative_intensity": 83, "raman_active": false, "kinetic_energy": "In 68%, Te 21%", "motion": "stretches In–Bi and In–Te"}, {"frequency_cm-1": 167, "symmetry": "Ag", "relative_intensity": null, "raman_active": true, "kinetic_energy": "In 67%, Bi 19%", "motion": "stretches In–Bi and In–Te"}, {"frequency_cm-1": 178, "symmetry": "B2g", "relative_intensity": null, "raman_active": true, "kinetic_energy": "In 65%, Te 25%", "motion": "stretches In–Te and In–Bi"}]}, "ground_state": {"method": "r²SCAN+rVV10", "program": "dft", "energy_above_hull_meV_per_atom": 0, "magnetic_order": "none"}, "notes_on_the_results": {"notes": ["The second strongest line, at 166 cm⁻¹, is 83% as strong as the strongest, so a small error could make them change places.", "The Born charges, as means over directions and each element's atoms, are 0.12 for Bi, 2.81 for In and −2.93 for Te.", "Spin–orbit coupling more than halves the gap in r²SCAN+rVV10, so these values, which leave it out, may be far off."]}, "run_times": {"this_property": ["r²SCAN+rVV10 finite-difference Γ-point phonons with their ground state (12 atoms, 112 k-points): 2.3 min on 16 vCPUs (AMD EPYC).", "r²SCAN DFPT permittivity and Born charges with their ground state (12 atoms, 112 k-points, further k-points of its own for the field's response): 1.8 min on 16 vCPUs (AMD EPYC).", "Together these used 66 vCPU-minutes."]}}